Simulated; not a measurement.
{"formula": "CrN", "space_group": "P6_3/mmc", "property": "magnetic ordering temperature, exchange couplings and magnons", "method": {"name": "r²SCAN linear response, with a classical Monte Carlo", "program": "The DFT code and UppASD 6.0.2"}, "notes": ["The spins are turned slightly, with all the electrons free to relax, and the energy is mapped on E = −Σ J e·e over pairs of unit vectors, so a positive J favours parallel spins.", "The response is on a k-mesh of 648 points, with 172 empty bands and a smearing of 0.1 eV.", "The model leaves out anisotropy, which can hold a collinear order against a small gain.", "The Curie–Weiss temperature is much rougher than an ordering temperature, and can have the wrong sign where couplings compete.", "A coupling's neighbours are the number of such pairs that an atom of its first site has, on average.", "An element's sites are numbered as they come in the structure.", "The remaining notes are on the crystal's structure and ground state.", "r²SCAN can give a metal moments that are too large, or that the real one lacks, and can choose the wrong order."], "caution": "Some of these results are doubtful; see the notes after them.", "values": {"neel_temperature_K": null, "mean_field_temperature_K": null, "curie_weiss_temperature_K": -1080, "model_keeps_the_order": false, "magnon_bandwidth_meV": null, "mean_spins_with_what_they_induce_μB": {"Cr1": 2.48, "Cr2": 1.98}, "chief_couplings": [{"pair": "Cr1–Cr2", "distance_Å": 2.55, "neighbours": 2, "spins": "opposed", "J_meV": -35.6}, {"pair": "Cr1–Cr2", "distance_Å": 3.8, "neighbours": 8, "spins": "parallel", "J_meV": 8.7}, {"pair": "Cr1–Cr2", "distance_Å": 3.8, "neighbours": 4, "spins": "opposed", "J_meV": 4.0}, {"pair": "Cr1–Cr2", "distance_Å": 5.51, "neighbours": 12, "spins": "33% opposed", "J_meV": {"from": -1.7, "to": 2.9}}, {"pair": "Cr1–Cr2", "distance_Å": 6.19, "neighbours": 4, "spins": "opposed", "J_meV": 3.7}, {"pair": "Cr1–Cr2", "distance_Å": 6.19, "neighbours": 8, "spins": "opposed", "J_meV": 1.3}, {"pair": "Cr1–Cr1", "distance_Å": 2.82, "neighbours": 6, "spins": "67% opposed", "J_meV": -53.0}, {"pair": "Cr2–Cr2", "distance_Å": 2.82, "neighbours": 4, "spins": "opposed", "J_meV": -77.7}, {"pair": "Cr2–Cr2", "distance_Å": 2.82, "neighbours": 2, "spins": "parallel", "J_meV": -51.6}, {"pair": "Cr2–Cr2", "distance_Å": 5.11, "neighbours": 2, "spins": "parallel", "J_meV": 9.2}]}, "structure": {"cell": {"a": 2.819, "c": 10.211}, "sites": [["Cr", "2a", 0, 0, 0], ["Cr", "2b", 0, 0, 0.25], ["N", "4f", "1/3", "2/3", 0.1231]], "relaxed_in": "r²SCAN", "starting_structure": "a guess, made by putting other elements into another crystal's structure, and relaxing or resizing it with learned potentials"}, "ground_state": {"method": "r²SCAN", "program": "dft", "energy_above_hull_meV_per_atom": 223, "magnetic_order": "antiferromagnetic"}, "notes_on_the_results": {"notes": ["In this calculation it is a metal.", "All of one atom's couplings add up to: Cr1 +239, Cr2 +334 meV. In such a sum each counts as positive where it favours this order. The model fades them out between 7 and 14 Å, and each sum is of the faded ones, though the chief couplings are given whole. Pairs that the crystal's symmetry relates have different couplings in this order, which no Heisenberg model on a rigid lattice would give. One cause may be that the order strains the cell, so that the pairs' lengths differ from those listed by up to 0.13 Å. The couplings are therefore averaged, and then add up to: Cr1 +184, Cr2 +235 meV. In the model, parallel spins lie 247 meV per spin above this order, with the structure held.", "Cooled in UppASD, the model ends in a spiral or canted state, 42 meV per spin below this order. That gain is 28.6% of the cooled state's energy. In that state the Cr2–Cr2 pairs at 2.82 Å that are parallel in this order have a mean cosine of −0.50, and the Cr1–Cr1 pairs at 2.82 Å that are parallel in this order have a mean cosine of −0.50. That is for the averaged couplings. With those that were calculated, a small turn lowers this order's energy.", "In a classical Monte Carlo (UppASD) the cooled state orders at 685 K, against 1150 K in mean field. Since that state isn't the collinear order that was calculated, neither of its temperatures is given as a value. Couplings from small turns may not hold so far from the calculated order, so they suggest only that turning some spins would lower it.", "The remaining notes are on the crystal's structure and ground state.", "The crystal lies 223 meV per atom above another structure of this formula, a measured one (COD 9016422) in space group Fm-3m.", "In its magnetic order, a distortion strains the crystal by up to 2.6% and shifts atoms by up to 0.04 Å, which is averaged out in the structure that is given.", "The ground state's bands, in r²SCAN, touch or overlap only slightly, and that functional can close a real gap."]}, "run_times": {"this_property": ["r²SCAN single point (16 atoms, 112 k-points, spin-polarised, light settings): 6 s on 4 vCPUs (AMD EPYC).", "r²SCAN single point with exchange couplings (16 atoms, 648 k-points, spin-polarised): 1.8 h on 16 vCPUs (AMD EPYC).", "UppASD, classical Heisenberg Monte Carlo temperature scan with the model's ground state (8 spins and 2,616 couplings per cell, supercells of some thousands of spins): 58 s on 16 vCPUs (Intel Xeon).", "Together these used 29 vCPU-hours."]}}